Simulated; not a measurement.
{"formula": "Bi2OSe2", "space_group": "P4/nmm", "property": "barrier to an ion's migration", "of": {"ion": "O", "charge": -2, "mechanism": "vacancy", "path": "the easiest"}, "method": {"name": "r²SCAN+rVV10 in a supercell, on paths from nudged elastic bands in the learned potential PET-MAD", "program": "The DFT code, with UPET 0.3.1 and ASE 3.30 for the paths", "known_error": "For doubly charged ions in crystals without moments we have compared only four barriers with measurements, which plain r²SCAN missed by 0.1 to 0.3 eV, three of them too low."}, "notes": ["The barrier is the least energy, above the lowest form of one isolated vacancy, at which the hops that were found join into an endless path. The energy to make the vacancy, its binding to other defects, and zero-point motion are left out.", "The supercell has 80 atoms and repeats every 11.4 Å, with the crystal's lattice held. The vacancy is made by removing O²⁻, against a uniform background charge, so no polaron goes with it.", "The potential's own figures and the size corrections come from structures that the learned potential PET-MAD relaxed and DFT didn't. The potential was trained on r²SCAN, and has no notion of charge.", "Each energy has its own size correction, for the strain between the defect and its periodic copies, which the potential finds in a cell of 320 atoms.", "The search follows a limited number of forms and hops, and can miss a lower path.", "Fixed settings of the search for hops, unless a run says otherwise: BFGS relaxes the defect's forms to 0.015 eV/Å or for 150 steps, whichever comes first. Each hop is first relaxed halfway along, in up to 5 of the roomiest ways past the atoms in between. Only hops that may bear on a barrier, and a few more, get a band, by one of those ways. Another way gets one only if its middle lies below that band's top, so a lower way can be missed. A band starts with 5 to 9 images between its ends, and has springs of 1 eV/Å² and the improved tangent. FIRE moves it to 0.3 eV/Å or for 25 steps, and then, with its top image climbing and looser limits for the others, to 0.04 eV/Å or for 80 steps. A band that passes a resting place is split there. A top image that hasn't settled is then moved on its own, by BFGS. A hop is given up if its ends relax to other places, if over 0.12 eV/Å is left on its top image, or if an atom jumps over 2.2 Å between images. In a larger cell BFGS relaxes each form and saddle to 0.01 eV/Å or for 110 steps, with a saddle kept from moving along its unstable mode, or along its band if none is found. It counts as lost there if its fastest atom's distance to one of its 4 nearest neighbours changes by over 0.3 Å. Any band still running 120 minutes into the search is stopped, and so is any relaxation at 180 minutes.", "Fixed settings of the denser bands in PET-MAD: up to 12 hops that still have no saddle, and may decide the easiest path or the barrier that was asked for, get such bands from two starts, and keep the lower. Those have 7 to 35 images between their ends, whatever number the run has set, and springs of 5 eV/Å². FIRE moves them whole for up to 250 steps, and only then do their top images climb, by BFGS. They are given up 220 minutes into the search, and in this potential the search's other two limits on time are 180 minutes longer than usual.", "Fixed settings of DFT's correction of a hop: it takes up to 10 quasi-Newton steps, which start from the potential's force constants and move no atom over 0.2 Å. They end once the next is predicted to change the energy by under 0.02 eV, or 0.06 after the last that is allowed, and that change is added. A saddle whose first forces reach 0.15 eV/Å (rms) is also tested by a step off it, if any step is left.", "The values leave out spin–orbit coupling.", "The remaining notes are on the crystal's structure and ground state.", "The ground state's two gaps alone don't show whether spin–orbit coupling has inverted the bands.", "Without spin–orbit coupling, the gap in r²SCAN+rVV10 of a compound of Pb, Bi or Po can be far wider than the real one, as it is in PbTe and Bi₂Te₃.", "With spin–orbit coupling a gap in r²SCAN+rVV10 is usually too narrow, unless the bands are inverted, so it needn't be nearer the real one than the gap without."], "caution": "Some of these results are doubtful; see the notes after them.", "structure": {"origin_choice": 2, "cell": {"a": 4.04, "c": 14.621}, "sites": [["Bi", "2c", 0.25, 0.25, 0.0835], ["Bi", "2c", 0.25, 0.25, 0.6365], ["O", "2a", 0.75, 0.25, 0], ["Se", "2c", 0.25, 0.25, 0.3999], ["Se", "2c", 0.25, 0.25, 0.8168]], "relaxed_in": "r²SCAN+rVV10", "starting_structure": "a calculated one from the Materials Project"}, "values": {"barrier_eV": 0.46, "path_crosses_the_crystal": "in the ab plane", "hops_calculated_in_DFT": [{"between": "two O sites", "length_Å": 2.86, "direction": "along ⟨110⟩", "saddle_above_the_lowest_form_eV": 0.46}], "neighbours_of_the_moving_ion": {"at_the_limiting_saddle": "2 Bi at 2.10 Å and 2 Se at 3.05 Å", "nearest_other_atom_there": "O at 3.18 Å", "nearest_Bi_there_had_they_not_moved": "1.88 Å", "nearest_Bi_when_it_is_on_its_lattice_site": "4 at 2.36 Å"}, "size_correction_in_the_barrier_eV": -0.08, "by_the_learned_potential_alone": {"barrier_eV": 0.49, "energies_along_the_limiting_hop_without_size_correction_eV": [0.01, 0.22, 0.48, 0.57, 0.49, 0.24, 0.01], "limiting_hop_bows_by_Å": 0.0}}, "ground_state": {"method": "r²SCAN+rVV10", "program": "dft", "energy_above_hull_meV_per_atom": 32, "magnetic_order": "none"}, "notes_on_the_results": {"notes": ["On the potential's vacancy and saddle, r²SCAN+rVV10 found forces of 0.07 eV/Å (rms). Relaxing them in r²SCAN+rVV10 moved atoms by up to 0.04 Å. That took 1 step for the vacancy and 1 step for the saddle.", "Of 2 candidate hops, the potential has a finished band for 1. Those with no finished band include one of 4.04 Å along a, whose roughly relaxed middle lies at 2.71 eV.", "No barrier is given for all three directions, since O's sites don't join up in all three directions by hops of up to 6.3 Å, the longest that the search follows.", "In the supercell the potential has 0.57 eV for the saddle that limits its own easiest path, and on the same structures, with no atom moved, a second potential, PET-OMat, has 0.60 eV."]}, "run_times": {"this_property": ["The learned potential PET-MAD, relaxations and nudged elastic bands for a vacancy's hops, then single points of the smaller cell in PET-OMat (79 atoms, at least 1 path, minima and saddles relaxed again with 319 atoms): 1.9 min on 16 vCPUs (AMD EPYC).", "The learned potential PET-MAD, finite-difference Hessian to precondition DFT's steps, 2 runs (79 atoms): 1.8 min each on 4 vCPUs (AMD EPYC).", "r²SCAN+rVV10 single point, 4 runs (79 atoms, 1 k-point, charged cell): 20 to 22 s each on 16 vCPUs (AMD EPYC), summing to 84 s.", "Together these used 67 vCPU-minutes."]}}